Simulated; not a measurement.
{"formula": "SrLa2Pd4Ge4", "space_group": "Immm", "property": "band gap", "method": {"name": "HSE06, without phonons or spin–orbit coupling", "program": "dft", "known_error": "In our tests HSE06 closed several narrow gaps, of up to 0.3 eV, and an optical one of 0.75 eV. A zero can also be false where the real crystal has a lower symmetry."}, "structure": {"cell": {"a": 4.301, "b": 4.372, "c": 25.241}, "sites": [["Sr", "2a", 0, 0, 0], ["La", "4j", 0.5, 0, 0.3522], ["Pd", "4i", 0, 0, 0.2491], ["Pd", "4j", 0.5, 0, 0.099], ["Ge", "4i", 0, 0, 0.4503], ["Ge", "4j", 0.5, 0, 0.1978]], "relaxed_in": "r²SCAN", "starting_structure": "a calculated one from the Open Quantum Materials Database"}, "values": {"band_gap_eV": 0.0}, "ground_state": {"method": "r²SCAN", "program": "dft", "energy_above_hull_meV_per_atom": 15, "band_gap_eV": 0.0, "magnetic_order": "none"}, "run_times": {"this_property": ["HSE06 single point with band energies (11 atoms, 144 k-points, bands at 9 k-points): 66 s on 16 vCPUs (AMD EPYC)."]}}